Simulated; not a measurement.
{"formula": "Ba6In2NF", "space_group": "Fm-3m", "property": "relaxed structure and formation energy", "method": {"name": "r²SCAN+rVV10", "program": "dft", "known_error": "On compounds with a large volume per atom in our tests, it missed measured formation enthalpies by 0.06 eV per atom and volumes by 1.7% on average. Its competing phases and elements may have used any of our builds. Put on one zero, their energies agreed within 0.13 meV per atom in nine of ten, but about one magnetic run in fifty ended in another state."}, "notes": ["A learned potential took the relaxation's first steps, and DFT finished it. No distortion of lower symmetry was looked for, except any that an order of spins or orbitals brings, so the crystal may be unstable against one.", "The hull is built from a list of measured and predicted phases of these elements, in the same method. Most of those were relaxed by a learned potential and then loosely by DFT, which in a few left the potential's cell as it was.", "The states at the Fermi level are averaged over about 0.1 eV.", "The formation energy is relative to bcc Ba, fcc In, N₂ molecules and F₂ molecules.", "Our list of phases has no other structure of this formula, so none was compared.", "The relaxed crystal is itself among the listed phases, one from the Materials Project."], "caution": "Some of these results are doubtful; see the notes after them.", "values": {"formation_energy_eV_per_atom": -1.121, "energy_above_hull_meV_per_atom": 0, "cohesive_energy_eV_per_atom": 3.55, "band_gap_eV": 0.0, "states_at_fermi_level_per_eV_per_atom": 0.59, "unenhanced_sommerfeld_coefficient_mJ_per_K2_per_mol_of_atoms": 1.4, "density_g_per_cm3": 5.3, "volume_Å3_per_atom": 34.05, "magnetic_order": "ferromagnetic", "kind_of_order_is_decided_in_this_method": true, "net_moment_μB_per_formula_unit": 1.75, "dimensions_of_bonding": 3, "is_polar": false, "nearest_neighbours_Å": {"Ba–N": 2.68, "Ba–F": 2.86, "Ba–In": 3.92}, "neighbours": {"Ba": "1 N at 2.68 Å, 1 F at 2.86 Å (N–Ba–F 180°), 4 Ba at 3.79 Å and 4 In at 3.92 Å", "In": "12 Ba at 3.92 Å [cuboctahedron]", "N": "6 Ba at 2.68 Å [NBa₆ octahedron]", "F": "6 Ba at 2.86 Å [FBa₆ octahedron]"}, "lowest_mixture_of_other_formulas": [{"formula": "Ba6In2N", "space_group": "Fm-3m", "share_of_atoms": 0.6, "formation_energy_eV_per_atom": -0.517, "structure_is_from": "Alexandria"}, {"formula": "Ba3InN", "space_group": "C2/m", "share_of_atoms": 0.167, "formation_energy_eV_per_atom": -0.632, "structure_is_from": "our own calculations"}, {"formula": "BaF2", "space_group": "Fm-3m", "share_of_atoms": 0.15, "formation_energy_eV_per_atom": -4.222, "structure_is_from": "the Materials Project"}, {"formula": "Ba3In2", "space_group": "P4_32_12", "share_of_atoms": 0.083, "formation_energy_eV_per_atom": -0.496, "structure_is_by_analogy": true}], "energy_above_that_mixture_meV_per_atom": -31}, "structure": {"cell": {"a": 11.085}, "sites": [["Ba", "24e", 0.2418, 0, 0], ["In", "8c", 0.25, 0.25, 0.25], ["N", "4a", 0, 0, 0], ["F", "4b", 0.5, 0.5, 0.5]], "relaxed_in": "r²SCAN+rVV10", "before_relaxation": {"source": "a calculated one from the Materials Project", "space_group": "Fm-3m", "cell": {"a": 11.272}, "sites": [["Ba", "24e", 0.2417, 0, 0], ["In", "8c", 0.25, 0.25, 0.25], ["N", "4a", 0, 0, 0], ["F", "4b", 0.5, 0.5, 0.5]]}}, "notes_on_the_results": {"notes": ["DFT often gives a metal weak moments that the real one lacks, so this one's may not be real."]}, "run_times": {"relaxation_and_ground_state": ["The learned potential PET-MAD, first guess at the structure, which DFT may not use (10 atoms): 11 s on 4 vCPUs (Intel Xeon).", "r²SCAN+rVV10 single point, 6 runs (10 atoms): from 7 s (5×5×5 k-mesh, light settings) to 45 s (5×5×5 k-mesh, spin-polarised, light settings) on 4 vCPUs (AMD EPYC), summing to 98 s.", "r²SCAN+rVV10 single point, 4 runs (spin-polarised): from 10 s (10 atoms, 7×7×7 k-mesh) to 19 s (20 atoms, 64 k-points, light settings) on 16 vCPUs (AMD EPYC), summing to 52 s.", "r²SCAN+rVV10 relaxation (10 atoms, 5×5×5 k-mesh, spin-polarised, 4 steps): 12 s on 16 vCPUs (AMD EPYC).", "r²SCAN+rVV10 single point with band energies (10 atoms, 7×7×7 k-mesh, bands at 47 k-points, spin-polarised): 17 s on 16 vCPUs (AMD EPYC).", "Together these used 29 vCPU-minutes."]}}